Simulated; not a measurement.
{"formula": "KAl3(SO4)2(OH)6", "space_group": "R-3m", "property": "the elastic constants, and the bulk, shear and Young's moduli", "method": {"name": "small strains, starting from the crystal as relaxed in PBEsol", "program": "our DFT code", "run_in": "PBEsol", "as_run": ["Our DFT code strained the relaxed crystal, in PBEsol."], "by_quantity": ["bulk modulus: PBEsol, Hill's mean"], "in_general": "The cell is strained slightly along each independent direction, its atoms are relaxed, and the elastic constants are read from the stresses, in the ground state's own method and magnetic order. The moduli are Hill's means for a dense polycrystal at 0 K. They say how a perfect crystal gives at first, and nothing of when it yields or breaks. Our DFT code, VASP or ABINIT gives the forces and stresses, and our own scripts fit the constants to them. Outside our DFT code they also relax the atoms, and they correct VASP's stress for its cutoff."}, "notes": ["Our DFT code strained the relaxed crystal, in PBEsol."], "structure": {"cell": {"a": 6.999, "c": 17.111}, "sites": [["K", "3a", 0, 0, 0], ["Al", "9d", 0.5, 0, 0.5], ["H", "18h", 0.1355, 0.8645, 0.5543], ["S", "6c", 0, 0, 0.3048], ["O", "6c", 0, 0, 0.3908], ["O", "18h", 0.1158, 0.8842, 0.7246], ["O", "18h", 0.1264, 0.8736, 0.1398]], "relaxed_in": "PBEsol", "starting_structure": "a measured one from the Crystallography Open Database"}, "values": {"bulk_modulus_in_GPa": 62, "shear_modulus_in_GPa": 51, "Young's_modulus_in_GPa": 120}, "notes_on_the_results": {"notes": ["Elastic constants in GPa (atoms relaxed under strains of about 1%, x along a and y in the plane of a and b): C₁₁ = 183, C₁₂ = 45.9, C₁₃ = 24.4, C₃₃ = 71.1, C₄₄ = 42.8, C₁₄ = 2.8.", "A polycrystal, by Hill's mean: bulk modulus 62.4 GPa, shear modulus 51.0 GPa, Young's modulus 120 GPa, Poisson's ratio 0.18."]}, "run_times": {"this_calculation": ["Our DFT code, PBEsol relaxation in a fixed cell for the elastic constants, 5 runs (26 atoms, 108 k-points): from 8 s (3 steps) to 31 s (6 steps) on 16 vCPUs, summing to 70 s."]}}